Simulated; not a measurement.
{"material": "ScGa₂ on Si(001)", "family": "metallic compounds on silicon and germanium", "design": {"semiconductor": "Si", "face": "(001)", "contact": "ScGa2"}, "name": "ScGa₂ on Si(001)", "semiconductor": "Si", "semiconductor_face": "(001)", "contact": "ScGa2", "contact_structure": "relaxed from COD 1523235", "contact_space_group": "Imma", "spin": "none, so any magnetic order is left out", "terminating_element": null, "segregated_element": null, "method": "Periodic cells of alternating semiconductor and contact, each with two interfaces and its own orientation of the contact, which takes the strain. The learned potential PET-MAD chose each cell's endings and arrangement. Our DFT code then relaxed all but the semiconductor's middle in r²SCAN (PAW, 480 eV). A barrier joins r²SCAN's Fermi level to the bulk's HSE06 band edges through the electrostatic potential in that middle, with spin–orbit coupling in the valence edge. It and the interface energy are means of the cell's two interfaces. The interface energy is against the bulk semiconductor and the strained contact, whose strain energy is the learned potential's, at the chemical potentials given, which are in the middle of any range that is left free, and against the pure element for any added atoms. That with no reservoir has each cell at the potentials that favour it least, of those that the two crystals allow. A relaxation has settled once its forces are under 0.12 eV/Å and the next step promises under 0.03 eV, or once they are under 0.35 eV/Å and two steps have gained under 0.03 eV.", "check_against_measurements": {"summary": "This method failed its comparison with measurements on such contacts. Against published barriers of 12 compound contacts on Si and Ge, half of them sputtered nitrides and most with one reading, it was 0.30 eV off (root mean square). The difference between two contacts was 0.36 eV off, which is worse than the 0.26 eV of predicting none, and had the right sign in only 7 of 18 pairs that differ by 0.2 eV or more. Three of the nitrides, including the worst miss, had an amorphous layer at the interface, which the calculation lacks, but it fails without them too. SiGe and interface energies are unchecked. So these values are this method's, and aren't known to be a real contact's.", "properties": {}}, "notes": ["every interface is clean and at 0 K; the search lets the outer 3 to 4 Å of each crystal mix, which for a reactive metal can take up most or all of the contact, as that may be only 11 Å thick", "the search is short and can miss the lowest arrangement, and the barriers have no image lowering or band bending", "the k-mesh is shifted to leave out the zone's centre, so states at a band's very edge aren't sampled; a negative barrier means that the Fermi level lies in the band, and its size is rough", "VASP supplied the band edges' small steps from the k-mesh to the true extrema, and the spin–orbit shift"], "caution": "Some of these results are doubtful; see the notes after them.", "electron_barrier_eV": 0.17, "hole_barrier_eV": 0.95, "hse06_band_gap_eV": 1.12, "interface_energy_J_per_m2": 0.7, "interface_energy_with_no_reservoir_J_per_m2": 1.37, "values_are": "means over the cells", "cells_without_a_result": 0, "barrier_standard_error_eV": 0.08, "barrier_standard_error_is": "from the 0.14 eV by which such a contact's cells usually scatter", "chemical_potentials_against_the_elements_eV": {"Si": 0.0, "Sc": -0.96, "Ga": -0.48}, "cells": [{"contact_face": "(110)", "contact_strains_percent": [-0.9, -2.2], "area_angstrom2": 59.2, "formula": "Ga31Sc20Si64", "electron_barrier_eV": 0.12, "hole_barrier_eV": 1.0, "interface_energy_J_per_m2": 0.71, "k_mesh": [4, 4, 1], "largest_force_eV_per_angstrom": 0.063, "relaxation_settled": true, "thickest_mixed_layer_angstrom": 0.0, "contact_atoms": 51, "contact_atoms_over_3.6_angstrom_from_the_semiconductors": 34, "structure_from_the_learned_potential": {"lattice_angstrom": [[7.693, 0.0, 0.0], [0.0, 7.693, 0.0], [1.298, 2.042, 36.611]], "species": ["Ga", "Ga", "Ga", "Ga", "Sc", "Sc", "Ga", "Ga", "Ga", "Sc", "Sc", "Sc", "Ga", "Si", "Si", "Si", "Si", "Si", "Si", "Si", "Si", "Si", "Si", "Si", "Si", "Si", "Si", "Si", "Si", "Si", "Si", "Si", "Si", "Si", "Si", "Si", "Si", "Si", "Si", "Si", "Si", "Si", "Si", "Si", "Si", "Si", "Si", "Si", "Si", "Si", "Si", "Si", "Si", "Si", "Si", "Si", "Si", "Si", "Si", "Si", "Si", "Si", "Si", "Si", "Si", "Si", "Si", "Si", "Si", "Si", "Si", "Si", "Si", "Si", "Si", "Si", "Si", "Sc", "Sc", "Sc", "Ga", "Ga", "Ga", "Sc", "Sc", "Ga", "Ga", "Ga", "Ga", "Sc", "Sc", "Ga", "Ga", "Ga", "Ga", "Sc", "Sc", "Ga", "Ga", "Ga", "Ga", "Sc", "Sc", "Ga", "Ga", "Ga", "Ga", "Sc", "Sc", "Ga", "Ga", "Ga", "Ga", "Sc", "Sc"], "cartesian_positions_angstrom": [[2.23, 3.969, -14.218], [6.124, 0.106, -14.111], [1.727, 1.535, -13.73], [5.786, 5.254, -13.702], [4.374, 2.275, -13.242], [0.66, 6.128, -13.172], [3.589, 5.28, -12.575], [7.141, 1.938, -12.538], [2.994, 0.043, -11.968], [1.79, 3.552, -11.327], [5.658, 7.535, -11.231], [5.77, 3.921, -11.104], [0.735, 0.114, -11.069], [3.884, 1.957, -10.435], [0.06, 5.589, -10.337], [3.784, 5.738, -10.183], [7.627, 2.065, -10.005], [5.791, 5.706, -8.867], [2.019, 1.981, -8.862], [1.883, 5.762, -8.831], [5.638, 1.925, -8.81], [1.922, 0.025, -7.526], [5.76, 7.657, -7.504], [1.954, 3.866, -7.449], [5.763, 3.833, -7.434], [3.848, 3.859, -6.091], [3.833, -0.01, -6.139], [0.02, 3.838, -6.115], [0.006, 0.008, -6.145], [3.846, 5.77, -4.76], [3.846, 1.923, -4.76], [0.0, 5.77, -4.76], [0.0, 1.923, -4.76], [5.77, 1.923, -3.4], [5.77, 5.77, -3.4], [1.923, 1.923, -3.4], [1.923, 5.77, -3.4], [5.77, 3.846, -2.04], [5.77, 7.693, -2.04], [1.923, 3.846, -2.04], [1.923, 7.693, -2.04], [0.0, 0.0, -0.68], [0.0, 3.846, -0.68], [3.846, 0.0, -0.68], [3.846, 3.846, -0.68], [0.0, 1.923, 0.68], [0.0, 5.77, 0.68], [3.846, 1.923, 0.68], [3.846, 5.77, 0.68], [1.923, 5.77, 2.04], [1.923, 1.923, 2.04], [5.77, 5.77, 2.04], [5.77, 1.923, 2.04], [1.923, 7.693, 3.4], [1.923, 3.846, 3.4], [5.77, 7.693, 3.4], [5.77, 3.846, 3.4], [3.846, 3.846, 4.76], [3.846, 0.0, 4.76], [0.0, 3.846, 4.76], [0.0, 0.0, 4.76], [3.838, 5.758, 6.126], [3.826, 1.936, 6.12], [7.713, 5.774, 6.127], [7.691, 1.915, 6.108], [1.901, 1.932, 7.471], [5.766, 1.916, 7.453], [5.777, 5.77, 7.462], [1.931, 5.741, 7.503], [1.993, 0.014, 8.794], [5.833, 3.835, 8.81], [5.68, 0.004, 8.831], [1.865, 3.807, 8.897], [0.047, 0.093, 10.072], [3.895, 3.713, 10.105], [3.755, 0.078, 10.346], [7.651, 3.916, 10.38], [5.649, 5.871, 10.937], [2.091, 5.615, 11.11], [5.801, 1.836, 11.119], [0.792, 2.034, 11.894], [4.31, 3.88, 12.435], [0.15, 7.261, 12.425], [3.124, 0.616, 12.973], [7.095, 4.326, 13.141], [5.626, 7.252, 13.531], [2.058, 3.538, 13.565], [5.37, 2.117, 13.956], [1.589, 6.014, 14.004], [0.37, 1.438, 14.727], [4.214, 5.258, 14.808], [6.933, 6.102, 15.413], [3.094, 2.22, 15.432], [2.549, 7.467, 15.776], [6.389, 3.576, 15.772], [1.433, 4.385, 16.441], [5.297, 0.543, 16.444], [4.158, 3.592, 17.205], [0.312, 7.448, 17.193], [7.499, 2.208, 17.517], [3.655, 6.065, 17.514], [2.531, 1.41, 18.234], [6.378, 5.25, 18.227], [1.406, 6.062, 18.93], [5.254, 2.207, 18.948], [4.755, 7.447, 19.259], [0.908, 3.59, 19.258], [3.622, 4.39, 19.976], [7.459, 0.545, 20.008], [6.362, 3.581, 20.695], [2.519, 7.473, 20.662], [1.964, 2.227, 21.065], [5.832, 6.089, 21.034], [4.711, 1.442, 21.741], [0.855, 5.276, 21.654]]}, "structure_relaxed_in_r2scan": {"lattice_angstrom": [[7.693, 0.0, 0.0], [0.0, 7.693, 0.0], [1.316, 2.022, 36.706]], "species": ["Ga", "Ga", "Ga", "Ga", "Sc", "Sc", "Ga", "Ga", "Ga", "Sc", "Sc", "Sc", "Ga", "Si", "Si", "Si", "Si", "Si", "Si", "Si", "Si", "Si", "Si", "Si", "Si", "Si", "Si", "Si", "Si", "Si", "Si", "Si", "Si", "Si", "Si", "Si", "Si", "Si", "Si", "Si", "Si", "Si", "Si", "Si", "Si", "Si", "Si", "Si", "Si", "Si", "Si", "Si", "Si", "Si", "Si", "Si", "Si", "Si", "Si", "Si", "Si", "Si", "Si", "Si", "Si", "Si", "Si", "Si", "Si", "Si", "Si", "Si", "Si", "Si", "Si", "Si", "Si", "Sc", "Sc", "Sc", "Ga", "Ga", "Ga", "Sc", "Sc", "Ga", "Ga", "Ga", "Ga", "Sc", "Sc", "Ga", "Ga", "Ga", "Ga", "Sc", "Sc", "Ga", "Ga", "Ga", "Ga", "Sc", "Sc", "Ga", "Ga", "Ga", "Ga", "Sc", "Sc", "Ga", "Ga", "Ga", "Ga", "Sc", "Sc"], "cartesian_positions_angstrom": [[2.192, 4.006, -14.225], [6.062, 0.131, -14.189], [1.728, 1.545, -13.819], [5.748, 5.256, -13.722], [4.369, 2.315, -13.305], [0.599, 6.187, -13.22], [3.55, 5.305, -12.594], [7.116, 1.844, -12.569], [2.948, 0.097, -12.054], [1.783, 3.488, -11.381], [5.623, 7.475, -11.288], [5.783, 3.914, -11.165], [0.727, 0.106, -11.066], [3.904, 1.946, -10.493], [0.077, 5.576, -10.363], [3.761, 5.723, -10.208], [7.607, 2.064, -10.031], [5.792, 5.673, -8.886], [2.023, 1.988, -8.876], [1.88, 5.758, -8.826], [5.613, 1.918, -8.822], [1.923, 0.033, -7.53], [5.757, 7.641, -7.521], [1.966, 3.858, -7.442], [5.77, 3.818, -7.434], [3.856, 3.86, -6.08], [3.832, -0.012, -6.143], [0.025, 3.837, -6.11], [0.002, 0.008, -6.149], [3.846, 5.77, -4.76], [3.846, 1.923, -4.76], [0.0, 5.77, -4.76], [0.0, 1.923, -4.76], [5.77, 1.923, -3.4], [5.77, 5.77, -3.4], [1.923, 1.923, -3.4], [1.923, 5.77, -3.4], [5.77, 3.846, -2.04], [5.77, 7.693, -2.04], [1.923, 3.846, -2.04], [1.923, 7.693, -2.04], [0.0, 0.0, -0.68], [0.0, 3.846, -0.68], [3.846, 0.0, -0.68], [3.846, 3.846, -0.68], [0.0, 1.923, 0.68], [0.0, 5.77, 0.68], [3.846, 1.923, 0.68], [3.846, 5.77, 0.68], [1.923, 5.77, 2.04], [1.923, 1.923, 2.04], [5.77, 5.77, 2.04], [5.77, 1.923, 2.04], [1.923, 7.693, 3.4], [1.923, 3.846, 3.4], [5.77, 7.693, 3.4], [5.77, 3.846, 3.4], [3.846, 3.846, 4.76], [3.846, 0.0, 4.76], [0.0, 3.846, 4.76], [0.0, 0.0, 4.76], [3.831, 5.755, 6.118], [3.836, 1.937, 6.121], [7.71, 5.773, 6.126], [7.689, 1.915, 6.108], [1.904, 1.933, 7.463], [5.77, 1.907, 7.469], [5.764, 5.756, 7.452], [1.929, 5.735, 7.504], [1.974, 0.016, 8.785], [5.852, 3.836, 8.815], [5.653, -0.025, 8.83], [1.86, 3.798, 8.897], [0.038, 0.051, 10.083], [3.911, 3.719, 10.116], [3.713, 0.092, 10.365], [7.647, 3.935, 10.422], [5.66, 5.888, 10.961], [2.09, 5.583, 11.147], [5.796, 1.834, 11.094], [0.729, 2.056, 12.0], [4.339, 3.874, 12.433], [0.18, 7.278, 12.426], [3.178, 0.609, 13.016], [7.102, 4.367, 13.174], [5.674, 7.248, 13.554], [2.068, 3.533, 13.578], [5.377, 2.134, 13.97], [1.631, 6.036, 13.983], [0.38, 1.415, 14.769], [4.241, 5.25, 14.813], [6.951, 6.114, 15.447], [3.088, 2.219, 15.465], [2.551, 7.45, 15.789], [6.396, 3.581, 15.79], [1.444, 4.422, 16.461], [5.302, 0.577, 16.446], [4.141, 3.608, 17.238], [0.301, 7.46, 17.246], [7.514, 2.227, 17.531], [3.68, 6.089, 17.525], [2.533, 1.4, 18.259], [6.371, 5.244, 18.266], [1.39, 6.085, 18.986], [5.239, 2.23, 18.986], [4.768, 7.464, 19.273], [0.928, 3.608, 19.263], [3.619, 4.433, 20.004], [7.459, 0.585, 20.045], [6.357, 3.596, 20.724], [2.516, 7.464, 20.712], [1.968, 2.228, 21.074], [5.841, 6.108, 21.066], [4.696, 1.42, 21.782], [0.846, 5.26, 21.732]]}}, {"contact_face": "(101)", "contact_strains_percent": [3.9, -2.6], "area_angstrom2": 88.8, "formula": "Ga36Sc27Si95", "electron_barrier_eV": 0.26, "hole_barrier_eV": 0.86, "interface_energy_J_per_m2": 0.69, "rough_electron_barriers_at_the_semiconductors_upper_and_lower_faces_from_the_field_in_its_middle_eV": [0.15, 0.37], "depth_of_the_deepest_atom_whose_bonding_differs_from_the_bulks_angstrom": 5.5, "k_mesh": [6, 2, 1], "largest_force_eV_per_angstrom": 0.081, "relaxation_settled": true, "thickest_mixed_layer_angstrom": 2.0, "contact_atoms": 63, "contact_atoms_over_3.6_angstrom_from_the_semiconductors": 34, "structure_from_the_learned_potential": {"lattice_angstrom": [[3.846, 3.846, 0.0], [-11.539, 11.539, 0.0], [-2.918, 5.751, 33.831]], "species": ["Ga", "Ga", "Ga", "Ga", "Ga", "Ga", "Ga", "Ga", "Ga", "Ga", "Ga", "Ga", "Sc", "Sc", "Sc", "Sc", "Sc", "Sc", "Si", "Si", "Si", "Si", "Si", "Si", "Si", "Si", "Si", "Si", "Si", "Si", "Sc", "Sc", "Si", "Si", "Si", "Si", "Si", "Si", "Si", "Si", "Si", "Si", "Si", "Si", "Si", "Si", "Si", "Si", "Si", "Si", "Si", "Si", "Si", "Si", "Si", "Si", "Si", "Si", "Si", "Si", "Si", "Si", "Si", "Si", "Si", "Si", "Si", "Si", "Si", "Si", "Si", "Si", "Si", "Si", "Si", "Si", "Si", "Si", "Si", "Si", "Si", "Si", "Si", "Si", "Si", "Si", "Si", "Si", "Si", "Si", "Si", "Si", "Si", "Si", "Si", "Si", "Si", "Si", "Si", "Si", "Si", "Si", "Si", "Si", "Si", "Si", "Si", "Si", "Si", "Si", "Sc", "Si", "Si", "Si", "Sc", "Si", "Si", "Sc", "Sc", "Sc", "Sc", "Sc", "Ga", "Ga", "Ga", "Ga", "Ga", "Ga", "Ga", "Ga", "Ga", "Ga", "Ga", "Ga", "Sc", "Sc", "Sc", "Sc", "Sc", "Sc", "Ga", "Ga", "Ga", "Ga", "Ga", "Ga", "Ga", "Ga", "Ga", "Ga", "Ga", "Ga", "Sc", "Sc", "Sc", "Sc", "Sc", "Sc"], "cartesian_positions_angstrom": [[-4.28, 7.614, -14.082], [1.813, 5.672, -14.047], [-0.426, 7.12, -14.12], [-6.994, 7.928, -14.015], [-6.89, 12.296, -13.98], [-9.264, 13.312, -13.932], [-0.477, 4.777, -13.248], [-9.802, 10.625, -13.109], [-4.471, 5.467, -12.948], [-3.451, 9.618, -12.788], [0.098, 1.408, -12.838], [-7.109, 10.09, -12.748], [-2.195, 7.219, -11.858], [1.771, 3.567, -11.689], [-2.346, 3.53, -11.719], [-5.11, 11.86, -11.709], [-5.632, 7.854, -11.375], [-8.522, 12.214, -11.21], [-7.045, 14.442, -10.874], [-0.236, 5.384, -10.88], [-4.046, 5.655, -10.585], [0.108, 1.388, -10.414], [-3.696, 9.655, -10.344], [-7.401, 9.854, -10.302], [1.75, 5.353, -9.423], [-9.49, 9.68, -9.102], [-2.049, 5.669, -9.354], [-9.562, 13.399, -8.938], [-5.699, 5.694, -8.924], [-5.57, 9.633, -8.893], [0.03, 7.416, -8.915], [-0.349, 3.557, -8.865], [-5.724, 11.608, -7.597], [-9.565, 11.502, -7.559], [1.998, 3.822, -7.558], [-5.742, 7.664, -7.569], [-2.03, 7.074, -7.275], [-2.002, 4.665, -7.096], [-7.677, 7.708, -6.178], [-7.651, 11.542, -6.173], [-3.933, 3.834, -6.052], [-3.926, 7.683, -6.099], [-11.488, 11.528, -6.154], [0.047, 3.867, -6.103], [-7.693, 9.616, -4.76], [-7.693, 13.462, -4.76], [-3.846, 5.77, -4.76], [-3.846, 9.616, -4.76], [0.0, 1.923, -4.76], [0.0, 5.77, -4.76], [-5.77, 5.77, -3.4], [-5.77, 9.616, -3.4], [-1.923, 1.923, -3.4], [-1.923, 5.77, -3.4], [-9.616, 9.616, -3.4], [-9.616, 13.462, -3.4], [-5.77, 7.693, -2.04], [-5.77, 11.539, -2.04], [-1.923, 3.846, -2.04], [-1.923, 7.693, -2.04], [-9.616, 11.539, -2.04], [1.923, 3.846, -2.04], [-3.846, 3.846, -0.68], [-3.846, 7.693, -0.68], [-11.539, 11.539, -0.68], [0.0, 3.846, -0.68], [-7.693, 7.693, -0.68], [-7.693, 11.539, -0.68], [-3.846, 5.77, 0.68], [-3.846, 9.616, 0.68], [0.0, 1.923, 0.68], [0.0, 5.77, 0.68], [-7.693, 9.616, 0.68], [-7.693, 13.462, 0.68], [-1.923, 1.923, 2.04], [-1.923, 5.77, 2.04], [-9.616, 9.616, 2.04], [-9.616, 13.462, 2.04], [-5.77, 5.77, 2.04], [-5.77, 9.616, 2.04], [-1.923, 3.846, 3.4], [-1.923, 7.693, 3.4], [-9.616, 11.539, 3.4], [1.923, 3.846, 3.4], [-5.77, 7.693, 3.4], [-5.77, 11.539, 3.4], [-11.539, 11.539, 4.76], [0.0, 3.846, 4.76], [-7.693, 7.693, 4.76], [-7.693, 11.539, 4.76], [-3.846, 3.846, 4.76], [-3.846, 7.693, 4.76], [0.034, 1.894, 6.132], [-0.0, 5.791, 6.147], [-7.701, 9.635, 6.073], [-7.699, 13.464, 6.148], [-3.864, 5.761, 6.123], [-3.854, 9.608, 6.1], [-5.791, 9.65, 7.41], [-9.578, 9.706, 7.435], [-1.956, 9.626, 7.473], [1.944, 5.736, 7.484], [-1.955, 5.801, 7.495], [-9.598, 13.433, 7.581], [-5.674, 11.603, 8.704], [-1.455, 3.88, 8.759], [-5.919, 7.744, 8.765], [-2.055, 7.734, 8.868], [1.793, 3.83, 8.97], [-9.637, 11.454, 9.028], [-0.052, 1.728, 9.684], [-7.467, 11.973, 10.076], [-4.084, 7.831, 10.141], [-7.742, 7.902, 10.207], [-2.8, 5.571, 10.574], [-0.663, 7.288, 10.706], [-2.245, 3.026, 10.807], [-5.783, 9.728, 11.113], [-8.287, 14.39, 11.101], [0.137, 4.489, 11.296], [-2.375, 9.533, 11.517], [-8.931, 10.389, 11.581], [1.181, 1.312, 12.222], [-6.788, 12.208, 12.46], [-4.167, 7.31, 12.561], [-1.273, 1.682, 12.574], [-4.097, 11.741, 12.632], [-1.637, 6.682, 12.869], [-1.789, 4.17, 13.473], [1.839, 3.401, 13.633], [-4.291, 4.954, 13.646], [-7.01, 14.599, 13.656], [-4.366, 9.536, 13.789], [-6.983, 10.05, 13.716], [-6.014, 7.303, 14.722], [0.402, 5.927, 14.675], [-8.654, 12.399, 14.665], [-2.73, 7.642, 15.247], [-0.238, 2.403, 15.196], [-5.285, 12.781, 15.216], [-4.375, 5.331, 16.137], [1.964, 4.01, 16.134], [-6.925, 10.609, 16.134], [-1.782, 4.753, 16.096], [-10.845, 11.248, 16.11], [-4.352, 9.967, 16.306], [-7.149, 8.389, 17.259], [-0.811, 6.927, 17.352], [1.683, 1.793, 17.327], [-4.667, 7.6, 17.301], [-2.131, 2.501, 17.315], [-7.25, 12.903, 17.292], [-2.446, 9.121, 18.362], [0.044, 4.089, 18.329], [-8.896, 10.679, 18.22], [-2.982, 5.626, 18.607], [3.337, 4.323, 18.758], [-5.48, 11.092, 18.742]]}, "structure_relaxed_in_r2scan": {"lattice_angstrom": [[3.846, 3.846, 0.0], [-11.539, 11.539, 0.0], [-2.892, 5.82, 33.773]], "species": ["Ga", "Ga", "Ga", "Ga", "Ga", "Ga", "Ga", "Ga", "Ga", "Ga", "Ga", "Ga", "Sc", "Sc", "Sc", "Sc", "Sc", "Sc", "Si", "Si", "Si", "Si", "Si", "Si", "Si", "Si", "Si", "Si", "Si", "Si", "Sc", "Sc", "Si", "Si", "Si", "Si", "Si", "Si", "Si", "Si", "Si", "Si", "Si", "Si", "Si", "Si", "Si", "Si", "Si", "Si", "Si", "Si", "Si", "Si", "Si", "Si", "Si", "Si", "Si", "Si", "Si", "Si", "Si", "Si", "Si", "Si", "Si", "Si", "Si", "Si", "Si", "Si", "Si", "Si", "Si", "Si", "Si", "Si", "Si", "Si", "Si", "Si", "Si", "Si", "Si", "Si", "Si", "Si", "Si", "Si", "Si", "Si", "Si", "Si", "Si", "Si", "Si", "Si", "Si", "Si", "Si", "Si", "Si", "Si", "Si", "Si", "Si", "Si", "Si", "Si", "Sc", "Si", "Si", "Si", "Sc", "Si", "Si", "Sc", "Sc", "Sc", "Sc", "Sc", "Ga", "Ga", "Ga", "Ga", "Ga", "Ga", "Ga", "Ga", "Ga", "Ga", "Ga", "Ga", "Sc", "Sc", "Sc", "Sc", "Sc", "Sc", "Ga", "Ga", "Ga", "Ga", "Ga", "Ga", "Ga", "Ga", "Ga", "Ga", "Ga", "Ga", "Sc", "Sc", "Sc", "Sc", "Sc", "Sc"], "cartesian_positions_angstrom": [[-4.286, 7.57, -14.026], [1.744, 5.694, -14.068], [-0.484, 7.102, -14.072], [-6.975, 7.886, -13.969], [-6.867, 12.288, -13.954], [-9.308, 13.194, -13.925], [-0.486, 4.77, -13.198], [-9.868, 10.624, -13.048], [-4.469, 5.442, -12.874], [-3.444, 9.58, -12.743], [0.022, 1.655, -12.802], [-7.101, 10.058, -12.737], [-2.215, 7.157, -11.834], [1.819, 3.622, -11.698], [-2.361, 3.552, -11.651], [-5.088, 11.848, -11.722], [-5.623, 7.858, -11.301], [-8.47, 12.221, -11.262], [-7.024, 14.431, -10.822], [-0.218, 5.369, -10.849], [-4.068, 5.638, -10.513], [0.102, 1.328, -10.405], [-3.678, 9.639, -10.302], [-7.401, 9.877, -10.286], [1.759, 5.352, -9.396], [-9.491, 9.681, -9.073], [-2.033, 5.635, -9.364], [-9.537, 13.393, -8.953], [-5.718, 5.646, -8.849], [-5.581, 9.617, -8.873], [0.018, 7.393, -8.885], [-0.337, 3.546, -8.835], [-5.727, 11.597, -7.592], [-9.581, 11.513, -7.545], [2.031, 3.783, -7.554], [-5.753, 7.648, -7.55], [-2.048, 7.13, -7.312], [-2.011, 4.713, -7.101], [-7.683, 7.707, -6.166], [-7.657, 11.547, -6.171], [-3.936, 3.829, -6.055], [-3.925, 7.688, -6.093], [-11.487, 11.527, -6.136], [0.064, 3.864, -6.105], [-7.693, 9.616, -4.76], [-7.693, 13.462, -4.76], [-3.846, 5.77, -4.76], [-3.846, 9.616, -4.76], [0.0, 1.923, -4.76], [0.0, 5.77, -4.76], [-5.77, 5.77, -3.4], [-5.77, 9.616, -3.4], [-1.923, 1.923, -3.4], [-1.923, 5.77, -3.4], [-9.616, 9.616, -3.4], [-9.616, 13.462, -3.4], [-5.77, 7.693, -2.04], [-5.77, 11.539, -2.04], [-1.923, 3.846, -2.04], [-1.923, 7.693, -2.04], [-9.616, 11.539, -2.04], [1.923, 3.846, -2.04], [-3.846, 3.846, -0.68], [-3.846, 7.693, -0.68], [-11.539, 11.539, -0.68], [0.0, 3.846, -0.68], [-7.693, 7.693, -0.68], [-7.693, 11.539, -0.68], [-3.846, 5.77, 0.68], [-3.846, 9.616, 0.68], [0.0, 1.923, 0.68], [0.0, 5.77, 0.68], [-7.693, 9.616, 0.68], [-7.693, 13.462, 0.68], [-1.923, 1.923, 2.04], [-1.923, 5.77, 2.04], [-9.616, 9.616, 2.04], [-9.616, 13.462, 2.04], [-5.77, 5.77, 2.04], [-5.77, 9.616, 2.04], [-1.923, 3.846, 3.4], [-1.923, 7.693, 3.4], [-9.616, 11.539, 3.4], [1.923, 3.846, 3.4], [-5.77, 7.693, 3.4], [-5.77, 11.539, 3.4], [-11.539, 11.539, 4.76], [0.0, 3.846, 4.76], [-7.693, 7.693, 4.76], [-7.693, 11.539, 4.76], [-3.846, 3.846, 4.76], [-3.846, 7.693, 4.76], [0.029, 1.888, 6.136], [-0.004, 5.797, 6.152], [-7.704, 9.634, 6.072], [-7.712, 13.458, 6.145], [-3.874, 5.752, 6.129], [-3.864, 9.603, 6.1], [-5.797, 9.626, 7.416], [-9.596, 9.69, 7.424], [-1.97, 9.603, 7.488], [1.945, 5.758, 7.49], [-1.961, 5.76, 7.495], [-9.596, 13.376, 7.602], [-5.695, 11.594, 8.694], [-1.337, 3.899, 8.801], [-5.928, 7.721, 8.777], [-2.056, 7.697, 8.877], [1.833, 3.822, 8.96], [-9.688, 11.384, 9.059], [-0.055, 1.728, 9.672], [-7.477, 12.029, 10.062], [-4.1, 7.809, 10.153], [-7.771, 7.943, 10.189], [-2.778, 5.578, 10.628], [-0.62, 7.242, 10.664], [-2.199, 3.042, 10.832], [-5.788, 9.757, 11.072], [-8.255, 14.413, 11.096], [0.198, 4.464, 11.31], [-2.355, 9.519, 11.486], [-8.93, 10.459, 11.605], [1.165, 1.346, 12.242], [-6.774, 12.227, 12.457], [-4.174, 7.354, 12.56], [-1.28, 1.727, 12.597], [-4.071, 11.764, 12.586], [-1.595, 6.771, 12.849], [-1.765, 4.249, 13.479], [1.889, 3.414, 13.631], [-4.25, 5.007, 13.65], [-6.992, 14.603, 13.666], [-4.367, 9.569, 13.744], [-6.994, 10.062, 13.704], [-6.02, 7.343, 14.697], [0.411, 5.944, 14.693], [-8.645, 12.402, 14.673], [-2.708, 7.698, 15.214], [-0.21, 2.46, 15.186], [-5.293, 12.782, 15.208], [-4.364, 5.407, 16.132], [1.982, 4.051, 16.128], [-6.938, 10.597, 16.126], [-1.768, 4.83, 16.106], [-10.822, 11.276, 16.115], [-4.332, 10.02, 16.234], [-7.163, 8.365, 17.265], [-0.81, 6.982, 17.302], [1.692, 1.833, 17.313], [-4.652, 7.69, 17.254], [-2.104, 2.556, 17.298], [-7.225, 12.922, 17.292], [-2.451, 9.183, 18.331], [0.066, 4.145, 18.348], [-8.886, 10.71, 18.213], [-3.008, 5.744, 18.63], [3.368, 4.382, 18.756], [-5.482, 11.099, 18.733]]}}, {"contact_face": "(010)", "contact_strains_percent": [-2.2, -5.9], "area_angstrom2": 59.2, "formula": "Ga28Sc19Si72", "electron_barrier_eV": 0.12, "hole_barrier_eV": 1.0, "interface_energy_J_per_m2": 0.7, "rough_electron_barriers_at_the_semiconductors_upper_and_lower_faces_from_the_field_in_its_middle_eV": [0.01, 0.23], "k_mesh": [4, 4, 1], "largest_force_eV_per_angstrom": 0.06, "relaxation_settled": true, "thickest_mixed_layer_angstrom": 0.5, "contact_atoms": 47, "contact_atoms_over_3.6_angstrom_from_the_semiconductors": 32, "structure_from_the_learned_potential": {"lattice_angstrom": [[7.693, 0.0, 0.0], [0.0, 7.693, 0.0], [2.037, -1.945, 37.87]], "species": ["Ga", "Ga", "Ga", "Ga", "Sc", "Sc", "Sc", "Sc", "Ga", "Ga", "Si", "Si", "Si", "Si", "Sc", "Si", "Si", "Si", "Si", "Si", "Si", "Si", "Si", "Si", "Si", "Si", "Si", "Si", "Si", "Si", "Si", "Si", "Si", "Si", "Si", "Si", "Si", "Si", "Si", "Si", "Si", "Si", "Si", "Si", "Si", "Si", "Si", "Si", "Si", "Si", "Si", "Si", "Si", "Si", "Si", "Si", "Si", "Si", "Si", "Si", "Si", "Si", "Si", "Si", "Si", "Si", "Si", "Si", "Si", "Si", "Si", "Si", "Si", "Si", "Si", "Si", "Si", "Si", "Si", "Sc", "Sc", "Si", "Si", "Si", "Si", "Ga", "Ga", "Sc", "Sc", "Sc", "Sc", "Ga", "Ga", "Ga", "Ga", "Ga", "Ga", "Ga", "Ga", "Sc", "Sc", "Sc", "Sc", "Ga", "Ga", "Ga", "Ga", "Ga", "Ga", "Ga", "Ga", "Sc", "Sc", "Sc", "Sc", "Ga", "Ga", "Ga", "Ga"], "cartesian_positions_angstrom": [[7.401, 1.934, -15.352], [7.402, 5.766, -15.356], [5.938, 3.852, -14.868], [5.987, 7.696, -14.689], [1.276, 7.696, -13.93], [1.369, 3.85, -13.923], [4.099, 1.936, -13.534], [4.101, 5.766, -13.532], [6.873, 2.205, -12.805], [6.88, 5.505, -12.805], [3.016, 7.695, -11.761], [3.041, 3.849, -11.693], [0.616, 3.853, -11.346], [0.689, 7.698, -11.351], [5.764, 7.699, -11.371], [3.708, 5.758, -10.396], [3.71, 1.943, -10.396], [0.071, 1.933, -10.075], [0.066, 5.771, -10.073], [5.686, 5.782, -8.944], [5.69, 1.916, -8.946], [1.983, 5.798, -8.747], [1.985, 1.905, -8.744], [5.736, 7.695, -7.53], [5.733, 3.848, -7.554], [1.955, 3.852, -7.442], [1.956, 7.697, -7.408], [3.865, 3.847, -6.108], [3.871, 0.001, -6.092], [-0.016, 3.847, -6.15], [-0.019, 0.001, -6.136], [3.846, 5.77, -4.76], [3.846, 1.923, -4.76], [0.0, 5.77, -4.76], [0.0, 1.923, -4.76], [5.77, 1.923, -3.4], [5.77, 5.77, -3.4], [1.923, 1.923, -3.4], [1.923, 5.77, -3.4], [5.77, 3.846, -2.04], [5.77, 7.693, -2.04], [1.923, 3.846, -2.04], [1.923, 7.693, -2.04], [0.0, 0.0, -0.68], [0.0, 3.846, -0.68], [3.846, 0.0, -0.68], [3.846, 3.846, -0.68], [0.0, 1.923, 0.68], [0.0, 5.77, 0.68], [3.846, 1.923, 0.68], [3.846, 5.77, 0.68], [1.923, 5.77, 2.04], [1.923, 1.923, 2.04], [5.77, 5.77, 2.04], [5.77, 1.923, 2.04], [1.923, 7.693, 3.4], [1.923, 3.846, 3.4], [5.77, 7.693, 3.4], [5.77, 3.846, 3.4], [3.846, 3.846, 4.76], [3.846, 0.0, 4.76], [0.0, 3.846, 4.76], [0.0, 0.0, 4.76], [3.858, 5.769, 6.143], [3.858, 1.923, 6.144], [7.684, 5.769, 6.101], [7.684, 1.923, 6.101], [1.893, 5.765, 7.441], [1.893, 1.919, 7.441], [5.81, 5.765, 7.522], [5.809, 1.918, 7.522], [1.863, 7.687, 8.758], [1.863, 3.841, 8.758], [5.879, 7.688, 8.92], [5.879, 3.842, 8.921], [3.801, 7.686, 10.053], [3.801, 3.84, 10.053], [0.19, 7.678, 10.452], [0.19, 3.832, 10.452], [5.89, 1.905, 11.227], [5.89, 5.751, 11.232], [3.222, 5.762, 11.363], [3.222, 1.915, 11.364], [0.916, 1.908, 11.847], [0.916, 5.754, 11.848], [4.612, 7.673, 12.904], [4.612, 3.824, 12.904], [7.523, 3.829, 13.57], [7.523, 7.676, 13.57], [2.668, 5.75, 13.979], [2.667, 1.903, 13.98], [5.668, 5.753, 14.769], [5.668, 1.907, 14.771], [4.259, 7.676, 15.476], [4.259, 3.829, 15.476], [1.757, 3.827, 15.869], [1.757, 7.673, 15.869], [0.258, 1.904, 15.827], [0.258, 5.751, 15.828], [3.518, 1.903, 17.314], [3.518, 5.75, 17.311], [6.373, 3.828, 17.259], [6.372, 7.67, 17.259], [0.342, 1.901, 18.593], [0.341, 5.748, 18.604], [1.797, 3.826, 18.559], [1.797, 7.669, 18.56], [5.654, 5.75, 19.319], [5.651, 1.904, 19.297], [4.19, 3.831, 19.372], [4.191, 7.672, 19.373], [7.328, 3.821, 20.659], [7.329, 7.679, 20.659], [2.454, 5.752, 20.633], [2.462, 1.904, 20.623], [4.222, 3.847, 22.046], [4.221, 7.651, 22.047], [5.757, 5.749, 22.08], [5.685, 1.902, 22.039]]}, "structure_relaxed_in_r2scan": {"lattice_angstrom": [[7.693, 0.0, 0.0], [0.0, 7.693, 0.0], [2.018, -1.942, 37.955]], "species": ["Ga", "Ga", "Ga", "Ga", "Sc", "Sc", "Sc", "Sc", "Ga", "Ga", "Si", "Si", "Si", "Si", "Sc", "Si", "Si", "Si", "Si", "Si", "Si", "Si", "Si", "Si", "Si", "Si", "Si", "Si", "Si", "Si", "Si", "Si", "Si", "Si", "Si", "Si", "Si", "Si", "Si", "Si", "Si", "Si", "Si", "Si", "Si", "Si", "Si", "Si", "Si", "Si", "Si", "Si", "Si", "Si", "Si", "Si", "Si", "Si", "Si", "Si", "Si", "Si", "Si", "Si", "Si", "Si", "Si", "Si", "Si", "Si", "Si", "Si", "Si", "Si", "Si", "Si", "Si", "Si", "Si", "Sc", "Sc", "Si", "Si", "Si", "Si", "Ga", "Ga", "Sc", "Sc", "Sc", "Sc", "Ga", "Ga", "Ga", "Ga", "Ga", "Ga", "Ga", "Ga", "Sc", "Sc", "Sc", "Sc", "Ga", "Ga", "Ga", "Ga", "Ga", "Ga", "Ga", "Ga", "Sc", "Sc", "Sc", "Sc", "Ga", "Ga", "Ga", "Ga"], "cartesian_positions_angstrom": [[7.39, 1.909, -15.436], [7.391, 5.79, -15.435], [5.964, 3.85, -14.912], [5.964, 7.696, -14.675], [1.247, 7.697, -13.939], [1.336, 3.849, -13.966], [4.092, 1.931, -13.56], [4.092, 5.767, -13.559], [6.847, 2.193, -12.897], [6.848, 5.506, -12.896], [3.002, 7.696, -11.814], [2.972, 3.849, -11.7], [0.579, 3.848, -11.374], [0.696, 7.695, -11.344], [5.766, 7.696, -11.469], [3.737, 5.765, -10.421], [3.737, 1.933, -10.421], [0.048, 1.934, -10.08], [0.048, 5.763, -10.081], [5.68, 5.775, -8.918], [5.68, 1.921, -8.917], [1.993, 5.797, -8.777], [1.993, 1.9, -8.777], [5.737, 7.694, -7.52], [5.739, 3.848, -7.532], [1.964, 3.849, -7.463], [1.962, 7.695, -7.419], [3.861, 3.847, -6.108], [3.87, 0.0, -6.091], [-0.004, 3.847, -6.152], [-0.014, 0.0, -6.137], [3.846, 5.77, -4.76], [3.846, 1.923, -4.76], [0.0, 5.77, -4.76], [0.0, 1.923, -4.76], [5.77, 1.923, -3.4], [5.77, 5.77, -3.4], [1.923, 1.923, -3.4], [1.923, 5.77, -3.4], [5.77, 3.846, -2.04], [5.77, 7.693, -2.04], [1.923, 3.846, -2.04], [1.923, 7.693, -2.04], [0.0, 0.0, -0.68], [0.0, 3.846, -0.68], [3.846, 0.0, -0.68], [3.846, 3.846, -0.68], [0.0, 1.923, 0.68], [0.0, 5.77, 0.68], [3.846, 1.923, 0.68], [3.846, 5.77, 0.68], [1.923, 5.77, 2.04], [1.923, 1.923, 2.04], [5.77, 5.77, 2.04], [5.77, 1.923, 2.04], [1.923, 7.693, 3.4], [1.923, 3.846, 3.4], [5.77, 7.693, 3.4], [5.77, 3.846, 3.4], [3.846, 3.846, 4.76], [3.846, 0.0, 4.76], [0.0, 3.846, 4.76], [0.0, 0.0, 4.76], [3.86, 5.769, 6.141], [3.861, 1.922, 6.141], [7.696, 5.769, 6.096], [7.696, 1.923, 6.096], [1.9, 5.767, 7.453], [1.9, 1.921, 7.452], [5.82, 5.768, 7.508], [5.82, 1.921, 7.507], [1.893, 7.69, 8.789], [1.893, 3.843, 8.789], [5.929, 7.691, 8.91], [5.929, 3.844, 8.91], [3.853, 7.688, 10.067], [3.853, 3.841, 10.067], [0.182, 7.682, 10.463], [0.181, 3.833, 10.462], [5.905, 1.908, 11.301], [5.903, 5.756, 11.302], [3.239, 5.765, 11.351], [3.241, 1.919, 11.356], [0.933, 1.909, 11.848], [0.934, 5.756, 11.842], [4.619, 7.676, 12.966], [4.619, 3.83, 12.965], [7.525, 3.834, 13.538], [7.525, 7.678, 13.538], [2.648, 5.754, 13.971], [2.651, 1.907, 13.974], [5.647, 5.755, 14.71], [5.645, 1.908, 14.711], [4.234, 7.676, 15.499], [4.234, 3.832, 15.498], [1.738, 3.831, 15.884], [1.738, 7.676, 15.885], [0.251, 1.908, 15.794], [0.252, 5.754, 15.794], [3.506, 1.908, 17.336], [3.505, 5.753, 17.334], [6.368, 3.834, 17.236], [6.368, 7.673, 17.236], [0.331, 1.907, 18.64], [0.33, 5.753, 18.655], [1.788, 3.831, 18.557], [1.788, 7.676, 18.558], [5.632, 5.754, 19.278], [5.628, 1.907, 19.27], [4.179, 3.829, 19.427], [4.179, 7.678, 19.427], [7.288, 3.815, 20.696], [7.288, 7.692, 20.696], [2.44, 5.753, 20.637], [2.419, 1.907, 20.63], [4.202, 3.85, 22.089], [4.202, 7.657, 22.088], [5.715, 5.754, 22.128], [5.656, 1.907, 22.121]]}}], "notes_on_the_results": {"notes": ["at electron barriers under 0.11 eV the Fermi level is inside r²SCAN's own conduction band, whose electrons may hold the barrier up", "in 1 of its 3 cells the two crystals have mixed, so the interface isn't abrupt: the barrier there is that of the mixed layer found, and not of the contact's own crystal and face, and the interface energy includes the heat of that reaction, as far as this thin cell and short search let it go", "the search could add or remove atoms at the chemical potentials given, as if from a reservoir, and the interface energy includes what that gained; had the two crystals been their only source, with pure elements left over, the same cells would give 1.37 J/m², or less if those elements reacted in turn"]}, "run_times": ["structure search with the learned potential PET-MAD, 3 runs (115 to 158 atoms): 351 to 457 s each on 16 vCPUs (Intel Xeon).", "r²SCAN relaxation in our DFT code, 3 runs (115 to 158 atoms): 45 to 351 s each on 16 vCPUs (AMD EPYC, Intel Xeon).", "r²SCAN single point in our DFT code (115 atoms): 262 s on 16 vCPUs (AMD EPYC).", "r²SCAN single point in our DFT code, 2 runs (119 to 158 atoms): 110 to 155 s each on 16 vCPUs (AMD EPYC)."]}